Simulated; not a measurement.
{"formula": "BeS", "space_group": "F-43m", "property": "relaxed structure and ground state", "method": {"name": "r²SCAN+D3", "program": "dft", "in_general": "The crystal is relaxed with density functional theory in a plane-wave PAW code, using r²SCAN+D3, with spin. That is r²SCAN, a meta-GGA functional, with the D3(BJ) correction for dispersion forces. DFT starts from a learned potential's guess (PET-MAD or PET-OMat) where that lies near the starting structure, and from the starting structure too where the guess goes far. A few collinear magnetic orders are tried wherever a moment survives, and the relaxation keeps the starting symmetry unless such an order lowers it. All this is at 0 K, for perfectly ordered crystals, without zero-point energy, spin–orbit coupling or a Hubbard U. D3 adds an attraction between pairs of atoms, whose strength goes by their elements and their numbers of neighbours. It is used with Becke–Johnson damping and without its three-body term. D4 has one, but its pair terms differ too, since they depend on charges and have other fitted numbers. In the binding between layers, chains or molecules, that difference outweighed the triples in about half of 38 crystals that we compared. For some elements the pairs' strength can change abruptly with the number of neighbours, which put steps of up to 75 meV per atom in the energies of their measured crystals as we scaled the cells. Such steps turned up with Cr, Mn, Fe, Co, Ni, Ge, Mo, Tc, Ru, Pd, In, Sn, W, Re, Tl and Pb, though seldom with some of them."}, "structure": {"cell": {"a": 4.843}, "sites": [["Be", "4a", 0, 0, 0], ["S", "4c", 0.25, 0.25, 0.25]], "relaxed_in": "r²SCAN+D3", "starting_structure": "a measured one from the Crystallography Open Database", "before_relaxation": {"space_group": "F-43m", "cell": {"a": 4.85}, "sites": [["Be", "4a", 0, 0, 0], ["S", "4c", 0.25, 0.25, 0.25]]}}, "values": {"volume_Å3_per_atom": 14.2, "density_g_per_cm3": 2.4, "formation_energy_eV_per_atom": -1.223, "band_gap_eV": 3.55, "least_direct_gap_eV": 6.21, "magnetic_order": "none"}, "measured": ["Measured at an unlisted temperature: a = 4.850 Å (Wyckoff, Crystal Structures, volume 1, 1963; COD 9008836). That cell is probably in the old kX units, and so may be 0.2% too short. The relaxed volume is 0.4% smaller."], "notes_on_the_results": {"notes": ["Relaxed BeS: space group F-43m, 2 atoms in the primitive cell, 14.20 Å³ per atom, 2.40 g/cm³", "Neighbours: Be has 4 S at 2.10 Å [BeS₄ tetrahedron]. S has 4 Be at 2.10 Å. The shortest Be–Be distance is 3.42 Å.", "Formation energy: −1.223 eV per atom, from hcp Be (space group P6_3/mmc) and orthorhombic S₈ (space group Fddd).", "Magnetism: no moments survive from a start with parallel spins.", "Band gap (r²SCAN+D3): 3.55 eV, indirect, from Γ to X. The least direct gap is 6.21 eV, at a point near k = (0.09, 0.03, 0). Here k is in the reciprocal axes of the conventional cell."]}, "run_times": {"this_calculation": ["r²SCAN+D3 single point, 2 runs (2 atoms): 1 s (11×11×11 k-mesh) and 2 s (7×7×7 k-mesh, spin-polarised) on 4 vCPUs (Intel Xeon).", "r²SCAN+D3 relaxation (2 atoms, 7×7×7 k-mesh, 4 steps): 2 s on 4 vCPUs (Intel Xeon).", "r²SCAN+D3 single point with band energies, 4 runs (2 atoms, 7×7×7 k-mesh): from 1 s (bands at 16 k-points) to 3 s (bands at 13 k-points) on 4 vCPUs (Intel Xeon), summing to 8 s.", "s-dftd3, D3 dispersion energies at several volumes (2 atoms): 1 s on 4 vCPUs (AMD EPYC).", "Together these used 56 vCPU-seconds."]}}